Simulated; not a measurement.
{"series": "The Mo adatom on Al8Mo3 (space group C2/m)", "what_changes": "the face", "about": "These values are gathered from the members' own records, and the series may have further members that aren't given here. A pair of members is compared in the methods that have both. The methods disagree on it if two put it in opposite orders, each by more than any stated margin, and it's otherwise too close to tell if one is within that margin. Signs are counted likewise. A percentage is null where the mean size is within the margin. Agreement between methods doesn't show that they're right.", "quantities": [{"quantity": "its migration barrier in the easiest direction, in eV"}, {"quantity": "its activation energy in the easiest direction, with its effective formation from the bulk at the exact composition, in eV", "methods_and_checks": ["Plane-wave DFT, on the structures of each member's meta-GGA, which began from a learned potential's search. PBEsol and RPBE are single points. A migration barrier is the highest saddle of the lowest route found on which the defect advances without end, over the lowest form that has the same atoms, which needn't lie on that route. The faces are bare and relaxed, and are ideal cuts unless a note says otherwise. A plane's energy here is the mean of an ideal cut's two sides, so a single face of another plane can be lower. This method missed its lab check. The main method differed from 11 measured barriers of a metal's own adatom, on faces of Al, Cu, Ir, Rh and W, by 22% on average (9 too high), and gave no value for 1 more. Our limit for passing is 20%. Vacancies, formation energies and compounds' faces are unchecked."]}]}